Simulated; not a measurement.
{"formula": "CrSeCl", "space_group": "P3m1", "property": "refractive index and optical absorption", "method": {"name": "r²SCAN+rVV10 by independent particles, moved to HSE06's gap, without excitons, local fields, phonons or spin–orbit coupling", "program": "dft", "known_error": "We have no test on magnets, and in our tests on 54 other crystals with direct gaps over 1.2 eV, it missed the refractive index measured below the gap by 3% on average."}, "notes": ["In a magnet one shift for all transitions is crude, and those within an ion's own shell, which colour many such crystals, are missing. Local fields would lower the index and the absorption most for light polarised perpendicular to its layers. In our tests on four layered semiconductors, that index less the one within the layers was 0.2 to 0.6 too high, so a large birefringence may be half the real one, and a small one many times too small or of the wrong sign.", "The onsets share the error of HSE06's gap. In our tests on 44 magnetic insulators of 3d metals, HSE06 missed the measured gap, mostly an edge of absorption, by 0.7 eV on average, and was usually too wide.", "Coordinates of k are in the reciprocal axes of the conventional cell.", "The remaining notes are on the crystal's structure and ground state.", "Without a U, the gap in r²SCAN+rVV10 of a compound with moments on an open d shell can be several times too narrow.", "r²SCAN+rVV10 can choose the wrong magnetic order, or give one to a crystal that really has none."], "structure": {"cell": {"a": 3.522, "c": 5.989}, "sites": [["Cr", "1a", 0, 0, 0], ["Se", "1b", "1/3", "2/3", 0.2305], ["Cl", "1c", "2/3", "1/3", 0.7604]], "relaxed_in": "r²SCAN+rVV10", "starting_structure": "a calculated one from the Alexandria database"}, "values": {"refractive_index_at_long_wavelengths": 2.48, "electronic_permittivity": 6.15, "refractive_index_at_589_nm": 2.68, "refractive_index_at_589_nm_by_polarisation": {"across c": 2.79, "along c": 2.43}, "birefringence_at_long_wavelengths": 0.292, "birefringence_at_589_nm": 0.368, "abbe_number": null, "onset_of_direct_absorption_at_1_per_μm_eV": 2.96, "onset_above_band_gap_eV": 0.51, "onset_of_direct_absorption_at_10_per_μm_eV": 3.1, "direct_absorption_at_589_nm_per_μm": 0, "efficiency_of_an_ideal_solar_cell_0.5_μm_thick_by_direct_absorption_percent": 4.1}, "ground_state": {"method": "r²SCAN+rVV10", "program": "dft", "energy_above_hull_meV_per_atom": 0, "magnetic_order": "ferromagnetic"}, "notes_on_the_results": {"notes": ["Every transition is moved up by 1.04 eV, which makes the least direct gap 2.93 eV, as in HSE06. The band gap in HSE06 is 2.44 eV, and without a phonon or the flip of a spin nothing is absorbed between the two.", "The transition across r²SCAN+rVV10's least direct gap, at a point near k = (0.01, 0.26, 0.33), is weak: its Kane energy 2|p|²/m is 0.29 eV, as a mean over polarisations (0.00 across c and 0.87 along c). The first transition at that point whose mean Kane energy is 1 eV or more lies 0.68 eV higher.", "Some polarisation reaches 1 per μm at 2.93 eV, and at 3.03 eV all of them do, a spread of 0.10 eV. By axis, it is first reached at 3.03 eV across c and 2.93 eV along c.", "Up to 10 eV, the mean ε₂, smoothed by 0.1 eV, has peaks of 9.5 at 4.5 eV, 8.7 at 5.7 eV and 3.5 at 8.1 eV.", "The mean index rises by 0.1961 from 656 to 486 nm, for an Abbe number of 8.6, which doesn't count, since with the flip of a spin the crystal could absorb some of that light across its band gap.", "Sunlight (AM1.5G) offers 6.9 mA/cm² above the band gap of 2.44 eV, of which a film 500 nm thick on a mirror, with no reflection at its front, absorbs 2.1 by direct transitions. With only the radiative loss of a perfect absorber with that gap, a film's efficiency would be 4.1%.", "The remaining notes are on the crystal's structure and ground state.", "The crystal's relaxation began in space group Cm with 3 atoms in the primitive cell, and ended within 0.03 Å of the higher symmetry of space group P3m1."]}, "run_times": {"this_property": ["HSE06 single point with band energies (3 atoms, 144 k-points, bands at 5 k-points, spin-polarised): 19 s on 16 vCPUs (AMD EPYC).", "r²SCAN+rVV10 single point with independent-particle optics, 2 runs (3 atoms, 576 k-points, spin-polarised): 60 s (1 k-point for the optics, 11 empty bands) and 4.3 min (18 empty bands, k·p interpolation between the k-points) on 4 vCPUs (AMD EPYC).", "Together these used 26 vCPU-minutes."]}}